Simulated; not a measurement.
{"formula": "Nb2IrS6", "space_group": "C2/m", "property": "optical response and colour of a metal", "method": {"name": "r²SCAN+rVV10", "program": "dft", "known_error": "In our tests on 21 metals, its reflectance near 633 nm missed the measured one by 4 percentage points in the median, but by 19 to 28 in copper, TiN and AuAl₂, and in an earlier test by 38 in VN."}, "notes": ["The spectrum is that of independent particles, without local fields or spin–orbit coupling. The free electrons' damping isn't calculated, but taken as 0.1 eV. The transitions between bands are smeared by 0.1 eV, and their lifetimes, which would smooth peaks and dips, are left out.", "A reflectance is a flat surface's at normal incidence, and the colour is that of its mirror reflection in daylight. They and ε are means over polarisations. The film is free-standing and has that mean ε, and the sunlight is AM1.5G. The sphere is far smaller than the wavelength, and a value for a range is a mean over photon energy. The dip is the lowest clear local minimum from 390 to 750 nm, and its place is only rough.", "The lowest plasmon is taken as the first energy at which ε₁ rises through zero with an ε₂ under 2, or under 5 if that zero is sharp. The strongest peak of energy loss can lie far higher. Over 8 eV ε₁ often grazes zero, so the plasmon can be many eV wide, and another zero could have counted. Its energy hasn't been tested against measurement."], "caution": "Some of these results are doubtful; see the notes after them.", "structure": {"cell": {"a": 12.264, "b": 3.412, "c": 9.659, "beta": 119.34}, "sites": [["Ir", "2a", 0, 0, 0], ["Nb", "4i", 0.3468, 0, 0.6946], ["S", "4i", -0.0076, 0, 0.2467], ["S", "4i", 0.3225, 0, 0.4139], ["S", "4i", 0.3446, 0, 0.9382]], "relaxed_in": "r²SCAN+rVV10", "starting_structure": "a calculated one from the Alexandria database"}, "values": {"unscreened_plasma_energy_of_free_electrons_eV": 2.15, "least_unscreened_plasma_energy_over_polarisations_eV": 0.32, "polarisation_of_plasmon_and_onset": "in the direction in which the crystal conducts best", "lowest_plasmon_eV": 21.62, "interband_onset_eV": 0.34, "reflectance_percent": {"450 nm": 38, "550 nm": 35, "633 nm": 31, "650 nm": 30}, "permittivity_at_633_nm": {"ε1": 11, "ε2": 4.1}, "dip_in_reflectance": {"wavelength_nm": 670, "reflectance_percent": 30}, "interband_ε2": {"0.5 eV": 5.8, "0.75 eV": 1.3, "1 eV": 2.1, "1.25 eV": 3.4, "1.5 eV": 3.7, "2 eV": 4.2, "3 eV": 9.6, "5 eV": 12}, "colour_CIELAB": {"L*": 65, "a*": -3, "b*": -4, "C*": 5}, "sunlight_absorbed_by_an_opaque_piece_percent": 66, "daylight_through_a_10_nm_film_percent": 47, "width_of_hyperbolic_range_eV": 0.48, "absorption_of_a_small_sphere_in_water_um2_per_um3": {"400 to 700 nm": 7.1, "700 to 1350 nm": 3.5}, "mean_interband_ε2_from_800_to_2500_nm": 2.7}, "ground_state": {"method": "r²SCAN+rVV10", "program": "dft", "energy_above_hull_meV_per_atom": 71, "magnetic_order": "none"}, "notes_on_the_results": {"notes": ["The free electrons' plasma energy is 2.15 eV (3.7 along b, 0.5 at 45° from c and 0.3 at 15° from a). The plasmon is given for light polarised in the direction in which the crystal conducts best. That polarisation's ε₁ first rises through zero at 0.93 eV, but with an ε₂ of 5.8 that is too damped to count as a plasmon. The lowest zero that is sharp, or has little loss, is the plasmon at 21.62 eV.", "Up to 8 eV, the mean ε₂ of the transitions between bands has local peaks of 6.6 at 0.4 eV, 11 at 2.7 eV and 12 at 4.9 eV. For light polarised in the direction in which the crystal conducts best, the ε₂ of the transitions between bands first reaches 1 at 0.34 eV. A clear window, in which it stays under 1 just above the plasmon, is looked for only where the plasmon lies under 5 eV.", "At 633 nm, by axis, ε is 8.4 + 4.0i along b, 10 + 1.5i at 17° from a and 16 + 6.8i at 46° from c. Depending on the polarisation, the reflectance runs from 27 to 38%, a contrast of 11 points.", "Between 0.5 and 5 eV, a small sphere of it in water absorbs with its most prominent peak at 0.85 eV, where its cross-section for each volume is 5.4 μm² per μm³ and ε is −3.0 + 5.7i for the polarisation that absorbs most. By 5 eV that cross-section has risen further, to 34. The sphere's plasmon needs ε₁ near −3.5 and a small ε₂.", "From 0.3 eV, the lowest energy that is looked at, to 0.78 eV the crystal is hyperbolic: ε₁ is negative for one polarisation and positive for another, and in both larger in size than ε₂. The loss matters least at 0.48 eV, where ε is −41 + 14i along b and 7.7 + 2.5i at 24° from a. Its upper end is set by the negative ε₁, and just beyond it ε is −5.8 + 6.0i along b.", "Local fields would change ε most for light polarised perpendicular to its layers. Its free electrons move almost only along one direction. Such a metal often opens a gap by a Peierls distortion, which needs a larger cell or less symmetry than the relaxation allows."]}, "run_times": {"this_property": ["r²SCAN+rVV10 single point with independent-particle optics (9 atoms, 400 k-points, 108 bands, k·p interpolation between the k-points): 33 s on 16 vCPUs (AMD EPYC)."]}}